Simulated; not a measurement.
{"formula": "CeGdS2", "space_group": "R-3m", "property": "relaxed structure and formation energy", "method": {"name": "r²SCAN", "program": "dft", "known_error": "On compounds other than oxides and halides in our tests, it missed measured formation enthalpies by 0.06 eV per atom and volumes by 1.6% on average. Its competing phases and elements may have used any of our builds. Put on one zero, their energies agreed within 0.13 meV per atom in nine of ten, but about one magnetic run in fifty ended in another state."}, "notes": ["A learned potential took the relaxation's first steps, and DFT finished it. No distortion of lower symmetry was looked for, except any that an order of spins or orbitals brings, so the crystal may be unstable against one.", "The hull is built from a list of measured and predicted phases of these elements, in the same method. Most of those were relaxed by a learned potential and then loosely by DFT, which in a few left the potential's cell as it was.", "The states at the Fermi level are averaged over about 0.1 eV.", "Our list of phases has no other structure of this formula, so none was compared.", "r²SCAN leaves the 4f electron of trivalent Ce at the Fermi level, which can make an insulator a metal. A partly filled 4f shell has several states in r²SCAN, and a calculation can end in one that is up to 0.1 eV per atom above the lowest.", "r²SCAN can give a metal moments that are too large, or that the real one lacks, and can choose the wrong order.", "The moment on Ce is the spin alone, without the orbital moment, which opposes the spin and is usually larger."], "caution": "Some of these results are doubtful; see the notes after them.", "structure": {"cell": {"a": 4.018, "c": 19.801}, "sites": [["Ce", "3a", 0, 0, 0], ["Gd", "3b", 0, 0, 0.5], ["S", "6c", 0, 0, 0.246]], "relaxed_in": "r²SCAN", "before_relaxation": {"source": "a calculated one from the Alexandria database", "space_group": "R-3m", "cell": {"a": 3.985, "c": 19.651}, "sites": [["Ce", "3a", 0, 0, 0], ["Gd", "3b", 0, 0, 0.5], ["S", "6c", 0, 0, 0.2476]]}}, "values": {"formation_energy_eV_per_atom": -2.31, "energy_above_hull_meV_per_atom": 0, "cohesive_energy_eV_per_atom": 5.79, "band_gap_eV": 0.0, "states_at_fermi_level_per_eV_per_atom": 0.7, "unenhanced_sommerfeld_coefficient_mJ_per_K2_per_mol_of_atoms": 1.64, "density_g_per_cm3": 6.5, "volume_Å3_per_atom": 23.07, "magnetic_order": "antiferromagnetic", "kind_of_order_is_decided_in_this_method": true, "net_moment_μB_per_formula_unit": 0.0, "dimensions_of_bonding": 3, "is_polar": false, "nearest_neighbours_Å": {"Gd–S": 2.8, "Ce–S": 2.89}, "neighbours": {"Ce": "6 S at 2.89 Å [CeS₆ octahedron]", "Gd": "6 S at 2.80 Å [GdS₆ octahedron]", "S": "3 Gd at 2.80 Å and 3 Ce at 2.89 Å"}, "lowest_mixture_of_other_formulas": [{"formula": "CeS", "space_group": "Fm-3m", "share_of_atoms": 0.5, "formation_energy_eV_per_atom": -2.349, "structure_is_from": "the Materials Project"}, {"formula": "GdS", "space_group": "Fm-3m", "share_of_atoms": 0.5, "formation_energy_eV_per_atom": -2.271, "structure_is_from": "the Materials Project"}], "energy_above_that_mixture_meV_per_atom": -1}, "notes_on_the_results": {"notes": ["Through its 6 S, Ce shares edges with 6 Ce and 6 Gd, and corners with 6 Gd. Through its 6 S, Gd shares edges with 6 Ce and 6 Gd, and corners with 6 Ce.", "The formation energy is relative to fcc Ce, ferromagnetic hcp Gd and orthorhombic S₈.", "The relaxed crystal is itself among the listed phases, one built by analogy with a form of SmGdS₂.", "The starting structure's symmetry leaves electrons in a partly filled degenerate level, so strains that split it were tried too, and led to this state.", "A distortion to a lower symmetry strains the crystal by up to 0.2%, which is averaged out in the structure that is given."]}, "run_times": {"relaxation_and_ground_state": ["The learned potential PET-OMat, first guess at the structure, which DFT may not use (4 atoms): 7 s on 4 vCPUs (Intel Xeon).", "r²SCAN single point, 20 runs (spin-polarised): from 17 s (4 atoms, 108 k-points) to 18 min (8 atoms, 196 k-points, light settings) on 4 vCPUs (Intel Xeon), summing to 56 min.", "r²SCAN single point, 4 runs (spin-polarised): from 57 s (8 atoms, 200 k-points, light settings) to 10 min (16 atoms, 784 k-points) on 16 vCPUs, summing to 20 min.", "r²SCAN relaxation (4 atoms, 500 k-points, spin-polarised, 6 steps): 2.4 min on 4 vCPUs (Intel Xeon).", "r²SCAN relaxation, 6 runs (spin-polarised): from 99 s (16 atoms, 120 k-points, 4 steps) to 10 min (4 atoms, 2,312 k-points, 5 steps) on 16 vCPUs, summing to 28 min.", "r²SCAN single point, 2 runs (8 atoms, 100 k-points, spin-polarised, light settings): 52 to 54 s each on 4 vCPUs (Intel Xeon).", "r²SCAN single point, 2 runs (8 atoms, spin-polarised, light settings): 22 s (216 k-points) and 35 s (250 k-points) on 16 vCPUs (Intel Xeon).", "r²SCAN relaxation, with its SCF unconverged (8 atoms, 225 k-points, spin-polarised): 1.9 min on 16 vCPUs (Intel Xeon).", "r²SCAN relaxation, 2 runs (8 atoms, spin-polarised): 39 s (216 k-points, 5 steps) and 63 s (432 k-points, 4 steps) on 16 vCPUs (Intel Xeon).", "r²SCAN single point with band energies (8 atoms, 432 k-points, bands at 516 k-points, spin-polarised): 30 s on 16 vCPUs (AMD EPYC).", "Together these used 18 vCPU-hours."]}}